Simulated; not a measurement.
{"formula": "Ba2Mg12Ag7", "space_group": "P-6", "property": "orbital make-up of the electronic states", "method": {"name": "r²SCAN, with Löwdin's projections of the states", "program": "our DFT code", "known_error": "In our tests on 61 crystals, our DFT code and VASP agreed within 0.05 eV on a centre and 1 point on a share nine times in ten, but another choice of orbitals often changes a share by 10 to 60% of itself, and typically moves a centre by 0.1 eV, or by 0.3 for an early metal's d and 0.7 for a metal's p."}, "notes": ["Our DFT code projects the states on free atoms' orbitals, made orthogonal by Löwdin's method, and our own script averages over energy, so counts and shares are approximate.", "A shell's centre is the mean energy of the middle 80% of its filled states, over all its element's atoms, and its marks are the means around their 10% and 90% points. Its count includes its share of the bonds, so a formally empty shell has one too.", "Energies are from the Fermi level, and states are counted down to −12 eV, or −17 for Ba 5p. A shell may have gaps between its marks, so its centre is a mean and needn't be a level. Weight in a distant band can pull a mark far out, and the centre too.", "Densities of states are of both spins, and are converged to about 5%, except beside narrow peaks and in dips. Those at the Fermi level are averaged over about 0.1 eV, so beside a steep edge they take in its tail.", "The empty d shell of Ba is projected on for the shares, and not for the counts.", "The d shell of Ba is wide enough to take in part of the neighbours' states, so its weight at the Fermi level can be too high.", "These states are calculated without spin–orbit coupling, which would split Ba 5p."], "caution": "Some of these results are doubtful; see the notes after them.", "values": {"filled_shells": {"Ba 5p": {"electrons_per_atom": 6.0, "centre_eV": -13.95, "lower_mark_eV": -14.0, "upper_mark_eV": -13.9}, "Ag 4d": {"electrons_per_atom": 9.9, "centre_eV": -5.23, "lower_mark_eV": -5.7, "upper_mark_eV": -4.8}}, "states_at_the_fermi_level_per_eV_per_atom": 0.38, "mean_states_per_eV_per_atom_in_ranges_from_the_fermi_level": {"−1.5 to 0 eV": 0.38, "−0.3 to 0 eV": 0.4, "0 to 0.3 eV": 0.46, "0 to 1.5 eV": 0.39}, "shares_at_the_fermi_level_percent": {"Ba 5d": 23, "Ag 4d": 2, "the rest": 75}, "states_at_the_fermi_level_per_eV_per_atom_of_its_element": {"Ba 5d": 0.92, "Ag 4d": 0.023}}, "structure": {"cell": {"a": 10.903, "c": 4.698}, "sites": [["Ba", "1a", 0, 0, 0], ["Ba", "1d", "1/3", "2/3", 0.5], ["Mg", "3j", 0.1452, 0.3857, 0], ["Mg", "3j", 0.3858, 0.1771, 0], ["Mg", "3k", 0.0162, 0.7311, 0.5], ["Mg", "3k", 0.5546, 0.1391, 0.5], ["Ag", "1e", "2/3", "1/3", 0], ["Ag", "3j", 0.0215, 0.5626, 0], ["Ag", "3k", 0.2553, 0.0099, 0.5]], "relaxed_in": "r²SCAN", "starting_structure": "a calculated one from the Alexandria database"}, "ground_state": {"method": "r²SCAN", "program": "our DFT code", "energy_above_hull_meV_per_atom": 34, "magnetic_order": "none"}, "notes_on_the_results": {"notes": ["Within 1.5 eV of the Fermi level the density of states, per eV and atom and averaged over about 0.1 eV, is highest (0.50) at +0.40 eV. Within 1.5 eV of the Fermi level it is lowest (0.30) at +1.40 eV.", "The rest of the states lies in shells that aren't named, such as most elements' outer s, or in no orbital, as between the atoms. At the Fermi level it is so large that the named shells are a poor description. Most metals' empty p shells aren't projected on, so their neighbours' counts and shares take in part of that weight."]}, "run_times": {"this_property": ["Our DFT code, r²SCAN single point with density of states, 2 runs (21 atoms, 128 k-points, 686-point k-mesh for the density of states): 2.5 to 2.6 min each on 16 vCPUs (Intel Xeon).", "Of these, the runs added for the analysis of the shells (methods run: r²SCAN) used 39 vCPU-minutes.", "Of these, the runs added for the analysis of the Fermi level (methods run: r²SCAN) used 42 vCPU-minutes.", "A calculation may also rest on runs that weren't added for it."]}}